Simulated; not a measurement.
{"property": "how strain changes a hop's barrier", "host": "diamond", "formula": "C", "defect": "an interstitial F", "symbol": "F_i", "method": "Plane-wave PAW DFT, in a supercell of 256 sites with one k-point away from Γ, Gaussian smearing of 0.01 eV and no symmetry, at 0 K and without vibrations, dispersion or spin–orbit coupling. The starts are the lowest form and the highest saddle of the lowest path for long-range travel that a search with elastic bands had found in r²SCAN, without strain and with an older build. r²SCAN relaxed the atoms to 0.005 eV/Å without strain, and to 0.01 at each strain of the series. The saddle, to twice those forces, came from a minimum-mode search that tested its curvature and order once but not its ends, and was mostly followed by relaxations across that mode and our own Newton steps along it. HSE06, PBEsol and DD-r²SCAN each moved the atoms again, without strain. Each method has its own lattice and elastic constants, and its cutoff's middle is 570 eV in r²SCAN, 510 eV in HSE06, 510 eV in PBEsol and 570 eV in DD-r²SCAN. DD-r²SCAN is a dielectric-dependent global hybrid on r²SCAN, whose 17.3% of exact exchange is the inverse of r²SCAN's optical permittivity. Each relaxed cell was searched for lower electronic states. A strained one starts from the unstrained structure and magnetic order, so another form may come lower under strain. Dipoles come from the stress less the perfect supercell's, averaged over the defect's own symmetry. Charged formation energies have Kumagai and Oba's correction, with r²SCAN's static permittivity and its slope in the strain. Their dipoles take the band edge's own slope, in place of the program's estimated offset. A barrier is a plain difference of energies.", "known_error": "This kind missed its check against measurements. The main methods missed five measured migration volumes, all small, by 93% of their mean size on average. Only one was in a host with a gap, germanium, where r²SCAN has the right sign but over twice the size. No saddle's anisotropy was checked. A migration volume can depend on the supercell's size, mostly in oxides and Ge. In r²SCAN a larger supercell changed 13 of 77 migration volumes by over 10% and 0.5 Å³, with a median of 19% among those. Ten of them were among the 32 in oxides, and two among the five in Ge.", "definitions": "Strain and stress are positive in tension. The conventional cell's a lies along x and its b in the plane of x and y, and tensors are listed as xx, yy, zz, yz, xz and xy. The elastic dipole is minus the formation energy's slope in the strain, with the atoms' chemical potentials fixed. The relaxation volume is that energy's slope in the pressure, where 1 Å³ is 6.24 meV/GPa. It's the crystal's change of volume at a fixed number of sites. An atom's listed neighbours are only its nearest, and may leave out bonds that are over about a tenth longer. A charged defect's values depend on where its electrons go, and have the Fermi level tied to the valence band's top unless they name the conduction band. Where a strain splits either edge, dipoles and slopes take its mean. The barrier is the saddle's energy over the lowest form's, which needn't lie beside it, and leaves out the defect's formation. The migration dipole is the saddle's less the mean over the lowest form's orientations, and a positive migration volume means that pressure raises the barrier. Under biaxial strain the crystal is a film on the named plane with a free face, and under uniaxial stress a bar along the named direction with free sides, both by linear elasticity. Slopes are for the printed orientation under each equivalent plane or direction. The series takes at each sign the one that lowers the energy most, as if the defect could turn, and does so for the form and the saddle separately, so it gives the easiest copy of this hop, which needn't be enough for long-range travel. The barrier's slopes hold only while a strain splits the lowest form's orientations by less than kT.", "notes": ["In the search its energy depended noticeably on the supercell's size.", "Another form lay within 0.15 eV of the lowest, and could fall below it under strain.", "This charge needn't be the stable one at a given Fermi level.", "HSE06 has no value for the saddle, since its spin was shared out differently.", "PBEsol has no value for the saddle, since its spin was shared out differently.", "In r²SCAN the search for lower electronic states lowered the saddle by 0.04 eV, and the values are for that lower state.", "At a uniaxial strain of +1% in r²SCAN, the saddle may have changed its form, as an atom moved 0.31 Å, its spin moved and its energy is 39 meV higher than the stresses account for."], "host_crystal": {"space_group": "Fd-3m", "a_b_c_Å": {"r²SCAN": [3.56, 3.56, 3.56], "HSE06": [3.546, 3.546, 3.546], "PBEsol": [3.554, 3.554, 3.554], "DD-r²SCAN": [3.546, 3.546, 3.546]}, "volume_per_atom_Å3": {"r²SCAN": 5.64, "HSE06": 5.57, "PBEsol": 5.61, "DD-r²SCAN": 5.57}, "bulk_modulus_GPa": {"r²SCAN": 451, "HSE06": 470, "PBEsol": 450, "DD-r²SCAN": 471}, "elastic_constants_in_r²SCAN_GPa": {"C11": 1114, "C12": 120, "C44": 588}, "band_gap_eV": {"r²SCAN": 4.36, "HSE06": 5.33, "PBEsol": 4.03, "DD-r²SCAN": 5.62}, "gap_under_pressure_meV_per_GPa": {"r²SCAN": 5.2, "HSE06": 5.3, "PBEsol": 5.0, "DD-r²SCAN": 5.5}}, "lowest_form": {"charge": -1, "net_spin_μB": 0, "structure_in_r²SCAN": {"point_group_within_0.04_Å": "m", "in_words": "One F lies between the sites, with 1 C at 1.26 Å. One C has 1 F at 1.26 Å and 3 C at 1.50 to 1.52 Å, and lies 0.47 Å from a site of C, which in the perfect crystal has 4 neighbours at a mean 1.54 Å. One C lies between the sites, with 4 C at 1.46 to 1.54 Å and 1 F at 1.69 Å. A site of C, which in the perfect crystal has 4 neighbours at a mean 1.54 Å, is empty, with 3 C at 1.62 to 1.64 Å and 1 C at 2.01 Å from its middle. The host's other largest moves are C by 0.42 Å.", "nearest_atoms_Å": ["C 0.92 0.86 0.86", "F -0.06 0.29 0.29", "C -0.62 -0.83 -0.83", "C 0.72 -1.24 -1.24", "C -0.51 -1.86 -1.86", "C 1.64 1.54 -0.26", "C 1.64 -0.26 1.54", "C -0.14 1.63 1.63", "C -1.23 0.49 -1.34", "C -1.23 -1.34 0.49"]}, "Bader_charges_and_volumes_in_r²SCAN": "F -0.75 e and 6.2 Å³; C +0.55 e and 4.4 Å³; C +0.06 e and 4.7 Å³", "elastic_dipole_eV": {"r²SCAN": [40.7, 35.5, 35.5, 25.5, 15.1, 15.1], "HSE06": [40.9, 35.9, 35.9, 25.8, 15.0, 15.0], "PBEsol": [38.8, 34.2, 34.2, 24.1, 14.8, 14.8], "DD-r²SCAN": [41.7, 36.3, 36.3, 26.3, 15.3, 15.3]}, "relaxation_volume_Å3": {"r²SCAN": 13.2, "HSE06": 12.8, "PBEsol": 12.7, "DD-r²SCAN": 13.0}, "relaxation_volume_with_the_Fermi_level_at_the_conduction_band_Å3": {"r²SCAN": 12.4, "HSE06": 11.9, "PBEsol": 11.9, "DD-r²SCAN": 12.1}}, "saddle": {"charge": -1, "net_spin_μB": 0, "structure_in_r²SCAN": {"point_group_within_0.04_Å": "m", "in_words": "One F lies between the sites, with 1 C at 1.32 Å. One C has 1 F at 1.32 Å and 2 C at 1.44 Å, and lies 0.53 Å from a site of C, which in the perfect crystal has 4 neighbours at a mean 1.54 Å. The host's other largest moves are C by 0.60 Å and C by 0.37 Å. The largest moments, in μB, are 0.37 on C, -0.28 on C and -0.16 on C.", "nearest_atoms_Å": ["C 0.60 0.19 0.19", "F -0.60 -0.19 -0.19", "C 1.19 0.90 -0.91", "C 1.19 -0.91 0.90", "C -1.04 -1.28 -1.28", "C -0.84 1.11 1.11"]}, "Bader_charges_and_volumes_in_r²SCAN": "F -0.66 e and 5.8 Å³; C +0.27 e and 5.2 Å³", "elastic_dipole_eV": {"r²SCAN": [41.0, 32.3, 32.3, 23.1, 7.3, 7.3], "DD-r²SCAN": [48.3, 29.8, 29.8, 19.4, 0.0, 0.0]}, "relaxation_volume_Å3": {"r²SCAN": 12.5, "DD-r²SCAN": 12.2}, "relaxation_volume_with_the_Fermi_level_at_the_conduction_band_Å3": {"r²SCAN": 11.7, "DD-r²SCAN": 11.4}}, "hop": {"largest_moves_between_its_ends": "F by (0.0, 0.6, 0.6) Å", "barrier_eV": {"r²SCAN": 0.73, "DD-r²SCAN": 0.92}, "migration_dipole_eV": {"r²SCAN": [3.8, -5.0, -5.0, 23.1, 7.3, 7.3], "DD-r²SCAN": [10.1, -8.4, -8.4, 19.4, 0.0, 0.0]}, "migration_volume_Å3": {"r²SCAN": -0.7, "DD-r²SCAN": -0.7}, "slopes_of_the_barrier": {"meV_per_%_of_biaxial_strain": {"(0 0 1), (0 1 0)": {"r²SCAN": 1, "DD-r²SCAN": -36}, "(1 0 0)": {"r²SCAN": 107, "DD-r²SCAN": 189}}, "meV_per_%_of_strain_under_uniaxial_stress": {"[1 1 0], [1 0 1]": {"r²SCAN": -73, "DD-r²SCAN": -18}, "[1 -1 0], [1 0 -1]": {"r²SCAN": 75, "DD-r²SCAN": -18}, "[0 1 1]": {"r²SCAN": -181, "DD-r²SCAN": -102}, "[0 1 -1]": {"r²SCAN": 287, "DD-r²SCAN": 290}}}, "classical_rates_with_an_assumed_prefactor_of_1e13_per_s": {"at_400_°C": {"log10_of_hops_per_s": {"r²SCAN": 7.6, "DD-r²SCAN": 6.1}, "factor_at_1_GPa_of_pressure": {"r²SCAN": 1.1, "DD-r²SCAN": 1.1}, "range_of_the_methods_in_decades": 1.4}, "at_1000_°C": {"log10_of_hops_per_s": {"r²SCAN": 10.1, "DD-r²SCAN": 9.4}, "factor_at_1_GPa_of_pressure": {"r²SCAN": 1.0, "DD-r²SCAN": 1.0}, "range_of_the_methods_in_decades": 0.8}}}, "agreement_of_the_methods": "Each of the defect's volumes and slopes has 2 to 4 methods. Of the 11 that aren't close to zero, they differ on the sign of 2 (the biaxial slope for the barrier on (0 0 1) and the uniaxial slope for the barrier on [1 -1 0]), and their range is a median 4% of the largest size.", "series_in_r²SCAN": {"hydrostatic_pressure": {"volume_change_%": [-1.5, 0.0, 1.5], "pressure_GPa": [6.98, 0.0, -6.57], "lowest_form": {"mean_distance_from_F_to_its_1_nearest_C_Å": [1.262, 1.264, 1.267]}, "saddle": {"mean_distance_from_F_to_its_1_nearest_C_Å": [1.315, 1.318, 1.323]}, "barrier_eV": [0.696, 0.727, 0.761]}, "biaxial_strain_on_(0 0 1)_unless_another_is_named": {"strain_%": [-2.0, -1.0, 0.0, 1.0, 2.0], "stress_GPa": [-26.09, -12.55, 0.0, 11.63, 22.39], "volume_change_per_unit_strain": 1.78, "lowest_form": {"plane": ["(1 0 0)", "(1 0 0)", null, "(0 0 1)", "(0 0 1)"], "mean_distance_from_F_to_its_1_nearest_C_Å": [1.26, 1.262, 1.264, 1.268, 1.271]}, "saddle": {"plane": ["(1 0 0)", "(1 0 0)", null, "(0 0 1)", "(0 0 1)"], "mean_distance_from_F_to_its_1_nearest_C_Å": [1.322, 1.32, 1.318, 1.325, 1.329]}, "barrier_eV": [0.608, 0.669, 0.727, 0.758, 0.786]}, "uniaxial_stress_along_[1 1 0]_unless_another_is_named": {"strain_%": [-1.0, 0.0, 1.0], "stress_GPa": [-12.31, 0.0, 11.54], "volume_change_per_unit_strain": 0.88, "lowest_form": {"direction": ["[0 1 -1]", null, "[0 1 1]"], "mean_distance_from_F_to_its_1_nearest_C_Å": [1.263, 1.264, 1.266]}, "saddle": {"direction": ["[0 1 -1]", null, "[0 1 1]"], "mean_distance_from_F_to_its_1_nearest_C_Å": [1.316, 1.318, 1.331]}, "barrier_eV": [0.719, 0.727, 0.841]}}, "run_times": ["r²SCAN relaxation and search for lower states of the perfect supercell, in the DFT code (256 atoms): 198 s on 8 vCPUs (AMD EPYC).", "r²SCAN relaxation and search for lower states, in the DFT code (257 atoms): 121 s on 8 vCPUs (AMD EPYC).", "r²SCAN relaxations and searches for lower states under strain of the perfect supercell, in the DFT code, 5 runs (256 atoms): 145 to 278 s each on 8 vCPUs (AMD EPYC, Intel Xeon).", "r²SCAN relaxations and searches for lower states under strain, in the DFT code (257 atoms): 2,470 s on 8 vCPUs (Intel Xeon).", "r²SCAN saddle search and search for lower states, in the DFT code (257 atoms): 2,319 s on 8 vCPUs (Intel Xeon).", "r²SCAN saddle searches and searches for lower states under strain, in the DFT code (257 atoms): 8,585 s on 8 vCPUs (AMD EPYC).", "HSE06 relaxation and search for lower states of the perfect supercell, in the DFT code (256 atoms): 982 s on 8 vCPUs (AMD EPYC).", "HSE06 relaxation and search for lower states, in the DFT code (257 atoms): 3,544 s on 8 vCPUs (Intel Xeon).", "HSE06 saddle search and search for lower states, in the DFT code (257 atoms): 192 s on one H100.", "PBEsol relaxation and search for lower states of the perfect supercell, in the DFT code (256 atoms): 54 s on 8 vCPUs (AMD EPYC).", "PBEsol relaxation and search for lower states, in the DFT code (257 atoms): 170 s on 8 vCPUs (Intel Xeon).", "PBEsol saddle search and search for lower states, in the DFT code (257 atoms): 269 s on 8 vCPUs (AMD EPYC).", "DD-r²SCAN relaxation and search for lower states of the perfect supercell, in the DFT code (256 atoms): 31 s on one H200.", "DD-r²SCAN relaxation and search for lower states, in the DFT code (257 atoms): 35 s on one H100.", "DD-r²SCAN saddle search and search for lower states, in the DFT code (257 atoms): 195 s on one H100."]}